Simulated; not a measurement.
{"formula": "Ag2GaCrF8", "space_group": "Cmmm", "property": "electric field gradients and quadrupole couplings", "method": {"name": "r²SCAN+U (U = 1 eV on Cr)", "program": "dft", "known_error": "In our tests on 74 crystals, none a known magnet or with a U, 83 quadrupole couplings lay typically 10% from the measured ones, but small ones can be far off, and in four salts with nearly degenerate d orbitals Fe's Mössbauer splittings were mostly 1.6 to 3 times too large."}, "notes": ["The gradients are for atoms at rest. Vzz is the tensor's principal value of largest size. A coupling is the size of eQVzz/h, for the isotope's tabulated quadrupole moment Q (Stone, IAEA, INDC(NDS)-0833, 2021). A site's number counts its element's sites in the structure's order.", "The gradients are those of the magnetic state, whose order, uneven filling of the orbitals or slight distortion can give a site a gradient or an asymmetry that the structure's symmetry forbids. Where it makes a site's atoms differ, the largest is given. An NQR line leaves out the hyperfine field of that order, which would split it.", "The remaining notes are on the crystal's structure and ground state.", "In our tests on five chlorides and bromides, the gap in r²SCAN with a U was up to 1.5 eV too narrow. We have tested no fluoride, whose gap may be several eV too narrow.", "r²SCAN+U can choose the wrong magnetic order, or give one to a crystal that really has none."], "caution": "The crystal's structure or ground state is in some doubt; see the notes after the results.", "values": {"sites": {"Ag": {"Vzz_1e21_V_per_m2": -6.18, "asymmetry": 0.1}, "Ga": {"Vzz_1e21_V_per_m2": -9.22, "asymmetry": 0.64, "Vzz_axis": "along a (towards a neighbouring F)", "isotope": "69Ga", "quadrupole_coupling_size_MHz": 38.1, "highest_NQR_line_MHz": 20.3}, "Cr": {"Vzz_1e21_V_per_m2": -6.7, "asymmetry": 0.37, "isotope": "53Cr", "quadrupole_coupling_size_MHz": 24.3, "highest_NQR_line_MHz": 12.4}, "F1": {"Vzz_1e21_V_per_m2": 13.3, "asymmetry": 0.14}, "F2": {"Vzz_1e21_V_per_m2": 11.0, "asymmetry": 0.26}, "F3": {"Vzz_1e21_V_per_m2": -10.1, "asymmetry": 0.49}}}, "structure": {"cell": {"a": 7.411, "b": 7.565, "c": 6.04}, "sites": [["Ag", "4k", 0, 0, 0.2482], ["Ga", "2b", 0.5, 0, 0], ["Cr", "2c", 0.5, 0, 0.5], ["F", "4g", 0.2543, 0, 0], ["F", "4h", 0.247, 0, 0.5], ["F", "8n", 0, 0.3353, 0.2504]], "relaxed_in": "r²SCAN+U (U = 1 eV on Cr)", "starting_structure": "a calculated one from the Alexandria database"}, "ground_state": {"method": "r²SCAN+U", "program": "dft", "energy_above_hull_meV_per_atom": 64, "magnetic_order": "ferromagnetic", "kind_of_order_is_decided_in_this_method": false}, "notes_on_the_results": {"notes": ["By Löwdin's projections, Ga's p orbital along the axis of Vzz holds 0.36 electrons, and the two across it 0.36 each on average. These counts move charge from anions to cations, so they compare only between sites with like neighbours, and to about 0.03 electron. In our tests an imbalance of under 0.2 electron followed the gradient poorly.", "The remaining notes are on the crystal's structure and ground state.", "The magnetic order is undecided, since the lowest states are too close to rank with confidence.", "The gap depends on the order: in r²SCAN+U and on the same k-points, another state, with opposed spins and no net moment, has a gap that is 0.11 eV wider."]}, "run_times": {"this_property": ["r²SCAN+U single point with electric field gradients (12 atoms, 256 k-points, spin-polarised): 14 s on 16 vCPUs (AMD EPYC).", "r²SCAN+U single point (12 atoms, 256 k-points, spin-polarised): 21 s on 16 vCPUs (AMD EPYC).", "Together these used 9.3 vCPU-minutes."]}}